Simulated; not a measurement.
{"formula": "AlP", "crystal": "AlP", "space_group": "F-43m", "property": "how much a point defect lowers the lattice thermal conductivity", "of": {"defect": "In on Al's site", "site": "4a (0, 0, 0)", "charge": 0, "unpaired_electrons": 0, "guest's_distance_from_that_site_in_r²SCAN_Å": 0.0, "masses_amu": {"In": 114.8, "Al": 27.0}, "1e20_per_cm3_as_percent_of_the_atoms": 0.2}, "series": ["Defects on Al's site in AlP, at a charge of 0, as scatterers of heat", "In on Al's site in AlP, at each charge, as a scatterer of heat", "In on Al's site in different crystals, at a charge of 0, as a scatterer of heat"], "method": {"programs": "VASP 6.6.1 for the forces, phono3py 4.13 for three-phonon scattering and the Boltzmann equation, FourPhonon 1.3 for four-phonon scattering, and our own scripts for the sum over the three lowest branches, isotope scattering (by Tamura's formula), relaxations, force constants and T-matrix", "steps": ["The defect's spin and starting structure were taken from a separate search of ours in VASP, among several structures. By that search's energies in r²SCAN, set against HSE06's band edges, this is its stable charge for Fermi levels from 0 to 2.28 eV above the valence-band top, in a gap of 2.28 eV.", "It was relaxed in r²SCAN in supercells of 64 and 216 sites, and from r²SCAN's structure in HSE06 and in PBEsol in 64, each at that method's own lattice constants. Since one k-point can distort a defect in the small supercell, r²SCAN relaxed it there with 4 symmetric ones, and the force that one alone then leaves was taken out of the other two methods' relaxations. Its distances and stretching constants are given for the large supercell in r²SCAN, and for the small one in the other two.", "In each of those, force constants were calculated for the guest and its first neighbours, and for any far-moved or spin-bearing atoms and their neighbours, by moves of ±0.02 Å, with symmetry used for equivalent atoms. In r²SCAN's small supercell that was done for the nearest 17 atoms, out to about the second neighbours, and every method takes the outer ones' part from there. HSE06 and PBEsol take the change from the small supercell to the large one from r²SCAN. Further out, to about 11 Å, the change in the force constants comes from the defect's strain and the pure crystal's third-order constants.", "Each phonon's rate of scattering is the T-matrix's, which holds to all orders for one defect in an endless crystal (after Mingo and others, 2010). It's averaged over the defect's orientations, multiplied by the concentration, and added to the phonon's other rates. A rate that is given for a frequency is a weighted mean over the phonons within about 12% of it, each scaled to it as the fourth power (or within about 20% and as the square, for the pure crystal's). So near a sharp resonance it can be far from the rate at that very frequency. Mass and bonds interfere, so their separate parts don't add up to the whole. A resonance here is a frequency at which one scattering channel's phase shift rises through an odd multiple of π/2, where that channel scatters as strongly as it can. It may be sharp or very broad, and is counted only if the shift goes on by at least 0.1π before it falls back. The shifts are found with the crystal's spectrum smoothed over about 0.2% of its highest frequency, so a resonance that needs a sharper feature of that spectrum, such as a flat band's edge, isn't counted. In 200 tests on coarser grids of frequencies and wavevectors, 96% gave the same result within 3%. In the others the lowest resonance moved by up to 60%, or was found on only one grid.", "The pure crystal was relaxed in each method, at 0 K and with no thermal expansion. HSE06's was relaxed in r²SCAN with the hybrid's change in the forces and stress added, as found in a supercell of 64 atoms.", "Its harmonic force constants come from moving each atom by ±0.02 Å, in r²SCAN in a supercell of 216 atoms. HSE06's and PBEsol's are those, plus the method's own difference from r²SCAN in 64 atoms. Each supercell has one k-point, away from Γ, and a cutoff of 420 eV. The dipoles' long-range part has VASP's Born charges in PBEsol, and the electronic permittivity in r²SCAN from our DFT code. It's multiplied by 1.00 in HSE06 and 0.90 in PBEsol, as fitted to their distant force constants.", "Its third- and fourth-order constants were fitted to the forces in small, randomly shaken supercells, in r²SCAN and in PBEsol. HSE06 has no fit of its own. It takes r²SCAN's, with the third order multiplied by 1.00, the ratio of the two methods' cubic forces in one shaken supercell.", "The conductivity is the lattice's alone, with three-phonon, four-phonon and natural isotope scattering, and is a mean over directions unless one is named. Relaxation times were summed over a mesh of 29,791 wavevectors, except in the three lowest branches, which our own script summed over 6,000 distinct ones that crowd towards Γ. There the three- and four-phonon rates are interpolated, with the three-phonon ones near Γ calculated on meshes two and four times as fine. For longer waves than were calculated, both are taken to fall as the square of the frequency. What the full solution of the Boltzmann equation adds to the relaxation times' result was taken from a mesh of 9,261 wavevectors, and the tunnelling between branches was added."], "known_error": "This method missed our pass mark against measurements at 300 K. For 11 impurities that give few free carriers, r²SCAN's added thermal resistivity is typically off by a factor of 1.6, either way, where the mark was 1.5. The worst three are off by 2.5 to 3, and the conductivity itself typically by 22%. Of 21 pairs of their samples that differ clearly, 15 are in the right order. A twelfth impurity gave no result. The change in the force constants is cut off beyond the nearest atoms, in every method alike. Against r²SCAN's own forces for a frozen sound wave, on ten dopants, that put the bonds' part of the scattering off by about 10% in the middle of the acoustic band, and by a typical factor of 1.5 (2.7 at worst) at the lowest frequencies tested, either way. Against published calculations of 12 defects, r²SCAN's added resistivity is within 40% for nine. For three shallow dopants it's about two to four times smaller than theirs, which we haven't explained."}, "results": {"r²SCAN": {"mean_conductivity_at_300_K_W_per_m_K": {"pure": 107, "1e17 per cm³": 107, "1e18 per cm³": 103, "1e19 per cm³": 85.1, "1e20 per cm³": 48.5, "1e21 per cm³": 17.3}, "defects_per_cm3_that_lower_it_by": {"a tenth": 2.9e+18, "half": 7.5e+19}, "with_1e20_defects_per_cm3": {"fall_at_300_K_percent": 55, "added_thermal_resistivity_at_300_K_m_K_per_kW": 11, "conductivity_at_300_K_with_part_of_the_scattering_W_per_m_K": {"the change of mass alone": 49.0, "the change of the bonds alone": 92.4}, "other_conductivities_W_per_m_K": {"at 200 K": {"pure": 195, "with_defects": 67.2}, "at 400 K": {"pure": 73.8, "with_defects": 38.5}, "at 600 K": {"pure": 44.3, "with_defects": 27.2}, "with boundaries that limit free paths to 20 nm, at 300 K": {"pure": 14.5, "with_defects": 11.4}, "with boundaries that limit free paths to 100 nm, at 300 K": {"pure": 37.5, "with_defects": 22.5}, "with boundaries that limit free paths to 1000 nm, at 300 K": {"pure": 76.3, "with_defects": 34.2}}, "below_which_half_of_the_heat_is_carried_by_relaxation_times_at_300_K": {"frequency_THz": {"pure": 3.4}, "free_path_nm": {"pure": 190}}, "mean_scattering_rates_of_phonons_at_300_K_per_ns": {"1 THz": {"by_the_defects": 0.5, "by_their_mass_alone": 0.44, "by_their_bonds_alone": 0.0059, "in_the_pure_crystal": 2.7}, "1.5 THz": {"by_the_defects": 4.8, "by_their_mass_alone": 3.3, "by_their_bonds_alone": 0.039, "in_the_pure_crystal": 5.5}, "2 THz": {"by_the_defects": 55, "by_their_mass_alone": 22, "by_their_bonds_alone": 0.19, "in_the_pure_crystal": 6.9}, "3 THz": {"by_the_defects": 120, "by_their_mass_alone": 220, "by_their_bonds_alone": 4.0, "in_the_pure_crystal": 25}, "4 THz": {"by_the_defects": 70, "by_their_mass_alone": 74, "by_their_bonds_alone": 30, "in_the_pure_crystal": 40}, "6 THz": {"by_the_defects": 64, "by_their_mass_alone": 56, "by_their_bonds_alone": 15, "in_the_pure_crystal": 56}}}, "lowest_resonance": {"frequency_THz": 2.5}, "the_guest's_neighbours": [{"to": "4 P", "distance_Å": 2.52, "stretching_constant_eV_per_Å2": 6.4}], "Al's_neighbours_in_the_pure_crystal": [{"to": "4 P", "distance_Å": 2.37, "stretching_constant_eV_per_Å2": 6.3}], "principal_stiffnesses_against_moving_that_atom_alone_eV_per_Å2": {"In": [10.2, 10.2, 10.2], "Al in the pure crystal": [11.3, 11.3, 11.3]}}, "HSE06": {"mean_conductivity_at_300_K_W_per_m_K": {"pure": 107, "1e17 per cm³": 106, "1e18 per cm³": 102, "1e19 per cm³": 84.0, "1e20 per cm³": 48.7, "1e21 per cm³": 17.7}, "defects_per_cm3_that_lower_it_by": {"a tenth": 2.7e+18, "half": 7.6e+19}, "with_1e20_defects_per_cm3": {"fall_at_300_K_percent": 54, "added_thermal_resistivity_at_300_K_m_K_per_kW": 11, "conductivity_at_300_K_with_part_of_the_scattering_W_per_m_K": {"the change of mass alone": 48.9, "the change of the bonds alone": 93.6}, "other_conductivities_W_per_m_K": {"at 200 K": {"pure": 194, "with_defects": 67.7}, "at 400 K": {"pure": 73.2, "with_defects": 38.4}, "at 600 K": {"pure": 44.3, "with_defects": 27.1}, "with boundaries that limit free paths to 20 nm, at 300 K": {"pure": 14.3, "with_defects": 11.3}, "with boundaries that limit free paths to 100 nm, at 300 K": {"pure": 36.7, "with_defects": 22.3}, "with boundaries that limit free paths to 1000 nm, at 300 K": {"pure": 75.0, "with_defects": 34.1}}, "below_which_half_of_the_heat_is_carried_by_relaxation_times_at_300_K": {"frequency_THz": {"pure": 3.2}, "free_path_nm": {"pure": 220}}, "mean_scattering_rates_of_phonons_at_300_K_per_ns": {"1 THz": {"by_the_defects": 0.51, "by_their_mass_alone": 0.44, "by_their_bonds_alone": 0.0054, "in_the_pure_crystal": 2.7}, "1.5 THz": {"by_the_defects": 4.9, "by_their_mass_alone": 3.4, "by_their_bonds_alone": 0.035, "in_the_pure_crystal": 5.5}, "2 THz": {"by_the_defects": 58, "by_their_mass_alone": 23, "by_their_bonds_alone": 0.18, "in_the_pure_crystal": 6.8}, "3 THz": {"by_the_defects": 110, "by_their_mass_alone": 210, "by_their_bonds_alone": 3.9, "in_the_pure_crystal": 24}, "4 THz": {"by_the_defects": 67, "by_their_mass_alone": 71, "by_their_bonds_alone": 29, "in_the_pure_crystal": 42}, "6 THz": {"by_the_defects": 62, "by_their_mass_alone": 54, "by_their_bonds_alone": 14, "in_the_pure_crystal": 55}}}, "lowest_resonance": {"frequency_THz": 2.5}, "the_guest's_neighbours": [{"to": "4 P", "distance_Å": 2.51, "stretching_constant_eV_per_Å2": 6.7}], "Al's_neighbours_in_the_pure_crystal": [{"to": "4 P", "distance_Å": 2.37, "stretching_constant_eV_per_Å2": 6.5}], "principal_stiffnesses_against_moving_that_atom_alone_eV_per_Å2": {"In": [10.4, 10.4, 10.4], "Al in the pure crystal": [11.4, 11.4, 11.4]}}, "PBEsol": {"mean_conductivity_at_300_K_W_per_m_K": {"pure": 84.3, "1e17 per cm³": 83.7, "1e18 per cm³": 79.9, "1e19 per cm³": 66.1, "1e20 per cm³": 41.4, "1e21 per cm³": 16.4}, "defects_per_cm3_that_lower_it_by": {"a tenth": 2.5e+18, "half": 9.4e+19}, "with_1e20_defects_per_cm3": {"fall_at_300_K_percent": 51, "added_thermal_resistivity_at_300_K_m_K_per_kW": 12, "conductivity_at_300_K_with_part_of_the_scattering_W_per_m_K": {"the change of mass alone": 41.7, "the change of the bonds alone": 77.0}, "other_conductivities_W_per_m_K": {"at 200 K": {"pure": 153, "with_defects": 59.3}, "at 400 K": {"pure": 57.6, "with_defects": 32.0}, "at 600 K": {"pure": 34.6, "with_defects": 21.9}, "with boundaries that limit free paths to 20 nm, at 300 K": {"pure": 12.0, "with_defects": 9.77}, "with boundaries that limit free paths to 100 nm, at 300 K": {"pure": 28.6, "with_defects": 18.6}, "with boundaries that limit free paths to 1000 nm, at 300 K": {"pure": 57.2, "with_defects": 28.3}}, "below_which_half_of_the_heat_is_carried_by_relaxation_times_at_300_K": {"frequency_THz": {"pure": 2.6}, "free_path_nm": {"pure": 310}}, "mean_scattering_rates_of_phonons_at_300_K_per_ns": {"1 THz": {"by_the_defects": 0.68, "by_their_mass_alone": 0.57, "by_their_bonds_alone": 0.0061, "in_the_pure_crystal": 3.0}, "1.5 THz": {"by_the_defects": 7.6, "by_their_mass_alone": 4.9, "by_their_bonds_alone": 0.046, "in_the_pure_crystal": 6.0}, "2 THz": {"by_the_defects": 150, "by_their_mass_alone": 42, "by_their_bonds_alone": 0.26, "in_the_pure_crystal": 7.8}, "3 THz": {"by_the_defects": 68, "by_their_mass_alone": 110, "by_their_bonds_alone": 9.9, "in_the_pure_crystal": 37}, "4 THz": {"by_the_defects": 50, "by_their_mass_alone": 48, "by_their_bonds_alone": 29, "in_the_pure_crystal": 71}, "6 THz": {"by_the_defects": 44, "by_their_mass_alone": 39, "by_their_bonds_alone": 13, "in_the_pure_crystal": 87}}}, "lowest_resonance": {"frequency_THz": 2.3}, "the_guest's_neighbours": [{"to": "4 P", "distance_Å": 2.51, "stretching_constant_eV_per_Å2": 6.4}], "Al's_neighbours_in_the_pure_crystal": [{"to": "4 P", "distance_Å": 2.37, "stretching_constant_eV_per_Å2": 6.3}], "principal_stiffnesses_against_moving_that_atom_alone_eV_per_Å2": {"In": [9.8, 9.8, 9.8], "Al in the pure crystal": [10.8, 10.8, 10.8]}}}, "agreement": "At 300 K, 1e20 of these defects per cm³ lower the mean conductivity by 55% in r²SCAN, 54% in HSE06 and 51% in PBEsol. So the methods agree closely on the added resistivity, whose largest value is 1.10 times the smallest. Beside that of the Al that it replaces, the guest's mean stiffness is 9% lower in r²SCAN, 8% lower in HSE06 and 9% lower in PBEsol. In every method the change of mass alone scatters more than that of the bonds. The lowest resonance is at 2.5 THz in r²SCAN, 2.5 THz in HSE06 and 2.3 THz in PBEsol.", "structure": {"host": {"cell_in_Å": {"r²SCAN": {"a": 5.473}, "HSE06": {"a": 5.47}, "PBEsol": {"a": 5.471}}, "sites_in_r²SCAN": [["Al", "4a", 0.0, 0.0, 0.0], ["P", "4c", 0.25, 0.25, 0.25]], "starting_structure": "a measured one from the Crystallography Open Database"}, "the_guest's_place_in_r²SCAN_as_fractions_of_the_cell": [0.0, 0.0, 0.0], "nearby_atoms_in_r²SCAN_in_Å_from_the_guest_with_x_along_a_and_y_in_the_plane_of_a_and_b": [["In", 0.0, 0.0, 0.0], ["P", 1.45, 1.45, 1.45], ["P", -1.45, -1.45, 1.45], ["P", -1.45, 1.45, -1.45], ["P", 1.45, -1.45, -1.45], ["Al", 2.76, 2.76, 0.0], ["Al", -2.76, -2.76, 0.0], ["Al", -2.76, 0.0, -2.76], ["Al", 0.0, 2.76, -2.76], ["Al", 2.76, 0.0, 2.76], ["Al", 0.0, -2.76, 2.76], ["Al", 2.76, -2.76, 0.0], ["Al", 0.0, -2.76, -2.76], ["Al", 2.76, 0.0, -2.76], ["Al", -2.76, 2.76, 0.0], ["Al", -2.76, 0.0, 2.76], ["Al", 0.0, 2.76, 2.76]]}, "notes": {"on all the methods": ["These values are for this defect alone, spread at random, with no clusters or precipitates. The higher concentrations may be far more than the crystal can dissolve.", "Spin–orbit coupling is left out.", "In r²SCAN, the added resistivity at 1e20 per cm³ changes by 0.15% without the finest mesh of wavevectors, by relaxation times, and by under 0.1% if the second neighbours' own force constants come from the strain alone.", "The pure crystal's own force constants and scattering rates were calculated once beforehand, in 86 core-hours, which the runs below leave out."]}, "run_times": ["r²SCAN relaxation in VASP, 2 runs (64 to 216 atoms): 246 to 483 s each on 32 vCPUs (AMD EPYC).", "r²SCAN relaxation in VASP (64 atoms): 52 s on 16 vCPUs (AMD EPYC).", "r²SCAN force constants in VASP (64 atoms): 583 s on 16 vCPUs (Intel Xeon).", "the change in the force constants, and the supercell's stability, 4 runs: 1 to 2 s each on 4 vCPUs (AMD EPYC, Intel Xeon).", "r²SCAN force constants in VASP, 2 runs (216 atoms): 956 to 1,263 s each on 32 vCPUs (AMD EPYC, Intel Xeon).", "the T-matrix, and the Boltzmann equation in phono3py, 3 runs: 284 to 942 s each on 16 vCPUs (AMD EPYC, Intel Xeon).", "the scattering's phase shifts, for any resonances, 3 runs: 97 to 109 s each on 16 vCPUs (AMD EPYC).", "HSE06 relaxation in VASP (64 atoms): 308 s on 16 vCPUs (AMD EPYC).", "HSE06 force constants in VASP (64 atoms): 1,261 s on 16 vCPUs (AMD EPYC).", "PBEsol relaxation in VASP (64 atoms): 34 s on 16 vCPUs (Intel Xeon).", "PBEsol force constants in VASP (64 atoms): 178 s on 16 vCPUs (AMD EPYC)."]}